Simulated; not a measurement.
{"formula": "Na3Cd2USe6", "space_group": "C2/m", "property": "altermagnetism and spin splitting", "method": {"name": "r²SCAN+rVV10", "program": "dft", "known_error": "Its classing of a given order agreed with a second analysis for all 137 antiferromagnets in our tests, so it is as sure as the calculated order and structure."}, "notes": ["These values belong to the calculated collinear order, which may well not be the real one, and another order would have others.", "The values leave out spin–orbit coupling.", "The remaining notes are on the crystal's structure and ground state.", "A partly filled 5f shell has several states in r²SCAN, and a calculation can end in one that is up to 0.1 eV per atom above the lowest, with another gap and another ranking of the magnetic orders.", "The moments on uranium are the spins alone, without the orbital moment, which opposes the spin and is usually as large or larger. The real moments on uranium, and their order, may be quite different, or they may vanish.", "r²SCAN puts the filled 5f levels of uranium too high and the empty ones too low, so the real gap may be much wider than r²SCAN's.", "r²SCAN+rVV10 can choose the wrong magnetic order, or give one to a crystal that really has none."], "values": {"is_altermagnet": false, "largest_spin_moment_within_a_sphere_μB": 1.35}, "structure": {"cell": {"a": 6.949, "b": 12.038, "c": 7.303, "beta": 108.48}, "sites": [["Na", "2a", 0, 0, 0], ["Na", "4g", 0, 0.3307, 0], ["Cd", "4h", 0, 0.1663, 0.5], ["U", "2d", 0, 0.5, 0.5], ["Se", "4i", 0.2514, 0, 0.731], ["Se", "8j", 0.24, 0.3369, 0.7318]], "relaxed_in": "r²SCAN+rVV10", "starting_structure": "a calculated one from the Alexandria database"}, "ground_state": {"method": "r²SCAN+rVV10", "program": "dft", "energy_above_hull_meV_per_atom": 8, "magnetic_order": "antiferromagnetic"}, "notes_on_the_results": {"notes": ["In the calculated order, spins are opposed in 2/3 of the U–U pairs at 6.95 Å and in all at 7.30 Å. The real crystal's pattern can be another.", "It isn't an altermagnet, since a translation takes one spin's atoms to the other's, which makes the two spins' bands the same at every k-point. None of the orders that were searched is one."]}}